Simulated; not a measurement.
{"formula": "HoAu3", "space_group": "Pmmn", "property": "relaxed structure and ground state", "method": {"name": "optB88-vdW", "program": "VASP 6.6.1", "in_general": "The crystal is relaxed with density functional theory in VASP, a plane-wave PAW code, using optB88-vdW, a nonlocal van der Waals functional, with spin. DFT starts from a learned potential's guess (PET-MAD or PET-OMat) where that lies near the starting structure, and from the starting structure too where the guess goes far. A few collinear magnetic orders are tried wherever a moment survives, and the relaxation keeps the starting symmetry unless such an order lowers it. All this is at 0 K, for perfectly ordered crystals, without zero-point energy, spin–orbit coupling or a Hubbard U. VASP gives the energies, forces and stresses, and our own optimiser moves the atoms and the cell, with the stress corrected for the finite cutoff.", "caveats": ["Holding 4f in the core can leave false steps in formation energy against La and Lu, which keep it in the valence. We haven't measured them in optB88-vdW. A frozen 4f shell overstates the lanthanides' contraction. In our r²SCAN tests against measured cells, insulators' volumes were typically 2% too large with Pr or Nd and 1 to 2% too small with Dy to Tm, against 0.5% too large with Y, La or Lu.", "Our PAW files hold the 4f electrons of Ho in the core, as those of a trivalent ion, so its 4f moments and levels are left out unless a method treats that shell by name."]}, "notes": ["Ho is calculated as trivalent, with its 4f electrons held in the core, so their moment and levels are left out.", "Holding 4f in the core can leave false steps in formation energy against La and Lu, which keep it in the valence. We haven't measured them in optB88-vdW. A frozen 4f shell overstates the lanthanides' contraction. In our r²SCAN tests against measured cells, insulators' volumes were typically 2% too large with Pr or Nd and 1 to 2% too small with Dy to Tm, against 0.5% too large with Y, La or Lu."], "values": {"volume_Å3_per_atom": 19.91, "density_g_per_cm3": 15.76, "formation_energy_eV_per_atom": -0.792, "band_gap_eV": 0.0, "magnetic_order_without_4f_moments": "none"}, "structure": {"origin_choice": 2, "cell": {"a": 5.028, "b": 6.184, "c": 5.122}, "sites": [["Ho", "2a", 0.25, 0.25, 0.1585], ["Au", "2b", 0.25, 0.75, 0.1652], ["Au", "4e", 0.25, -0.006, 0.6637]], "relaxed_in": "optB88-vdW", "starting_structure": "a measured one from the Crystallography Open Database", "before_relaxation": {"space_group": "Pmmn", "origin_choice": 2, "cell": {"a": 4.966, "b": 6.06, "c": 5.086}, "sites": [["Ho", "2a", 0.25, 0.25, 0.155], ["Au", "2b", 0.25, 0.75, 0.155], ["Au", "4e", 0.25, 0, 0.655]]}}, "measured": ["Measured at an unlisted temperature: a = 4.966 Å, b = 6.060 Å and c = 5.086 Å (McMasters et al., Journal of the Less Common Metals, 1971; COD 1510499). The relaxed volume is 4.0% larger. In the measured cell, the relaxed fractional coordinates put every atom within 0.06 Å of its measured place."], "notes_on_the_results": {"notes": ["Relaxed HoAu₃: space group Pmmn, 8 atoms in the primitive cell, 19.91 Å³ per atom, 15.76 g/cm³", "Neighbours: Ho has 12 Au at 2.99 to 3.09 Å [anticuboctahedron]. Au1 has 8 Au (2 at 2.97, 2 at 2.98 and 4 at 3.10 Å) and 4 Ho (2 at 3.01 and 2 at 3.09 Å) [anticuboctahedron]. Au2 has 8 Au at 2.97 to 3.17 Å and 4 Ho (1 at 2.99, 1 at 3.03 and 2 at 3.07 Å) [anticuboctahedron].", "Formation energy: −0.792 eV per atom, from hcp Ho (space group P6_3/mmc) and fcc Au (space group Fm-3m).", "Magnetism: no moments. No lower state came from starting with parallel spins. Ho's 4f moment is left out, since its 4f electrons are held in the core.", "Band gap (optB88-vdW): none, so it is a metal. The density of states at the Fermi level, averaged over about 0.1 eV, is 0.34 per eV per atom."]}, "run_times": {"this_calculation": ["VASP, optB88-vdW single point, 4 runs (8 atoms): from 40 s (36 k-points, spin-polarised, light settings) to 2.9 min (150 k-points, spin-polarised, light settings) on 16 vCPUs (AMD EPYC), summing to 7.5 min.", "The learned potential PET-OMat, finite-difference Hessian to precondition DFT's relaxation, 2 runs (8 atoms): 9 to 11 s each on 4 vCPUs (AMD EPYC).", "VASP, optB88-vdW relaxation, 2 runs (8 atoms): 4.0 min (300 k-points, 3 steps) and 4.3 min (120 k-points, 4 steps) on 16 vCPUs (AMD EPYC).", "VASP, optB88-vdW single point with band energies (8 atoms, 300 k-points, bands at 148 k-points): 5.0 min on 16 vCPUs (AMD EPYC).", "Together these used 5.6 vCPU-hours."]}}